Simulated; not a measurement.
{"series": "dissociative adsorption, as the reaction changes (crystal: Si; face: (001)-2×1; cover of the other sites: H; at the two atoms of one dimer (bare Si and bare As))", "what_changes": "the reaction", "about": "These values are gathered from the members' own records, and the series may have further members that aren't given here. A pair of members is compared in the methods that have both. The methods disagree on it if two put it in opposite orders, each by more than any stated margin, and it's otherwise too close to tell if one is within that margin. Signs are counted likewise. A percentage is null where the mean size is within the margin. Agreement between methods doesn't show that they're right.", "quantities": [{"quantity": "the barrier from the lowest earlier minimum on the surface to the saddle, in eV", "methods_and_checks": [{"for": ["B₂H₆(g) → BH₃* + BH₃(g)"], "about": "Plane-wave PAW DFT on slabs in the DFT code, with no zero-point terms. A learned potential proposed the structures, r²SCAN+rVV10 converged them, and any other method is a single point on those. This sort of step missed our check against measurements. Against 3 measured activation energies of hydrides' and HCl's sticking on Si(001) and Ge(001), with zero-point terms added and the lowest of our mechanisms for each, r²SCAN+rVV10 was off by 0.33 eV on average (98% of their mean size), and too low in each. On the same structures the error was 0.26 eV (77%) in HSE06-D3(BJ), 0.21 eV (62%) in rev-vdW-DF2, 0.19 eV (57%) in RPBE. An apparent activation energy of sticking is only a rough measure of the saddle's energy from the gas. RPBE has no dispersion term, so can put a state that dispersion binds, as it does a large adsorbed molecule, far too high. The methods' agreement is therefore also counted without it."}, {"for": ["Ge₂H₆(g) → GeH₃* + GeH₃*", "SiHCl₃(g) → SiHCl₂* + Cl*", "SiH₂Cl₂(g) → SiH₂Cl* + Cl*", "Si₂H₆(g) → SiH₃* + SiH₃*"], "about": "Plane-wave PAW DFT on slabs in the DFT code, with no zero-point terms. A learned potential proposed the structures, r²SCAN+rVV10 converged them, and any other method is a single point on those. This sort of step missed our check against measurements. Against 3 measured activation energies of hydrides' and HCl's sticking on Si(001) and Ge(001), with zero-point terms added and the lowest of our mechanisms for each, r²SCAN+rVV10 was off by 0.33 eV on average (98% of their mean size), and too low in each. On the same structures the error was 0.26 eV (77%) in HSE06-D3(BJ), 0.21 eV (62%) in rev-vdW-DF2, 0.19 eV (57%) in RPBE. An apparent activation energy of sticking is only a rough measure of the saddle's energy from the gas. RPBE has no dispersion term, so can put a state that dispersion binds, as it does a large adsorbed molecule, far too high. The methods' agreement is therefore also counted without it. A value “on a cluster” is a hybrid's on the slab, corrected to the named method on a cluster that is cut from it, and so isn't independent of that hybrid's."}], "members": [{"member": "B₂H₆(g) → BH₃* + BH₃(g)", "note": "Only a part of the step has a saddle."}, {"member": "Ge₂H₆(g) → GeH₃* + GeH₃*", "r²SCAN+rVV10": 0.6, "HSE06-D3(BJ)": 0.7, "rev-vdW-DF2": 0.55, "RPBE": 0.5, "ωB97M-V on a cluster": 0.78}, {"member": "SiHCl₃(g) → SiHCl₂* + Cl*", "r²SCAN+rVV10": 0.94, "HSE06-D3(BJ)": 0.88, "rev-vdW-DF2": 0.87, "RPBE": 1.17, "ωB97M-V on a cluster": 1.03}, {"member": "SiH₂Cl₂(g) → SiH₂Cl* + Cl*", "note": "Its own record lists a doubt.", "r²SCAN+rVV10": 0.66, "HSE06-D3(BJ)": 0.6, "rev-vdW-DF2": 0.63, "RPBE": 0.89, "ωB97M-V on a cluster": 0.74}, {"member": "Si₂H₆(g) → SiH₃* + SiH₃*", "r²SCAN+rVV10": 0.51, "CCSD(T) on a cluster": 0.75, "HSE06-D3(BJ)": 0.6, "rev-vdW-DF2": 0.53, "RPBE": 0.56, "ωB97M-V on a cluster": 0.7}], "agreement": {"margin": 0.03, "all methods but RPBE and ωB97M-V on a cluster and CCSD(T) on a cluster": {"on_each_member's_sign": {"agree": 4, "disagree": 0}, "on_each_pair's_order": {"agree": 3, "disagree": 1, "too_close_to_tell": 2}}, "all methods": {"on_each_member's_sign": {"agree": 4, "disagree": 0}, "on_each_pair's_order": {"agree": 3, "disagree": 2, "too_close_to_tell": 1}}, "HSE06-D3(BJ) against r²SCAN+rVV10": {"on_each_member's_sign": {"agree": 4, "disagree": 0}, "on_each_pair's_order": {"agree": 4, "disagree": 1, "too_close_to_tell": 1}, "mean_difference": 0.0175, "mean_absolute_difference_as_percent_of_the_mean_size": 11.4, "mean_absolute_difference_in_changes_between_members_as_percent_of_their_mean_size": 46.7}, "rev-vdW-DF2 against r²SCAN+rVV10": {"on_each_member's_sign": {"agree": 4, "disagree": 0}, "on_each_pair's_order": {"agree": 5, "disagree": 0, "too_close_to_tell": 1}, "mean_difference": -0.0325, "mean_absolute_difference_as_percent_of_the_mean_size": 6.3, "mean_absolute_difference_in_changes_between_members_as_percent_of_their_mean_size": 21.5}, "RPBE against r²SCAN+rVV10": {"on_each_member's_sign": {"agree": 4, "disagree": 0}, "on_each_pair's_order": {"agree": 5, "disagree": 1}, "mean_difference": 0.103, "mean_absolute_difference_as_percent_of_the_mean_size": 22.5, "mean_absolute_difference_in_changes_between_members_as_percent_of_their_mean_size": 86.7}, "ωB97M-V on a cluster against r²SCAN+rVV10": {"on_each_member's_sign": {"agree": 4, "disagree": 0}, "on_each_pair's_order": {"agree": 5, "disagree": 1}, "mean_difference": 0.135, "mean_absolute_difference_as_percent_of_the_mean_size": 19.9, "mean_absolute_difference_in_changes_between_members_as_percent_of_their_mean_size": 31.1}}}, {"quantity": "the largest rise on the whole way from the reactants to the products, any desorption included, in eV", "methods_and_checks": [{"for": ["B₂H₆(g) → BH₃* + BH₃(g)"], "about": "Plane-wave PAW DFT on slabs in the DFT code, with no zero-point terms. A learned potential proposed the structures, r²SCAN+rVV10 converged them, and any other method is a single point on those. This sort of step missed our check against measurements. Against 3 measured activation energies of hydrides' and HCl's sticking on Si(001) and Ge(001), with zero-point terms added and the lowest of our mechanisms for each, r²SCAN+rVV10 was off by 0.33 eV on average (98% of their mean size), and too low in each. On the same structures the error was 0.26 eV (77%) in HSE06-D3(BJ), 0.21 eV (62%) in rev-vdW-DF2, 0.19 eV (57%) in RPBE. An apparent activation energy of sticking is only a rough measure of the saddle's energy from the gas. RPBE has no dispersion term, so can put a state that dispersion binds, as it does a large adsorbed molecule, far too high. The methods' agreement is therefore also counted without it."}, {"for": ["Ge₂H₆(g) → GeH₃* + GeH₃*", "SiHCl₃(g) → SiHCl₂* + Cl*", "SiH₂Cl₂(g) → SiH₂Cl* + Cl*", "Si₂H₆(g) → SiH₃* + SiH₃*"], "about": "Plane-wave PAW DFT on slabs in the DFT code, with no zero-point terms. A learned potential proposed the structures, r²SCAN+rVV10 converged them, and any other method is a single point on those. This sort of step missed our check against measurements. Against 3 measured activation energies of hydrides' and HCl's sticking on Si(001) and Ge(001), with zero-point terms added and the lowest of our mechanisms for each, r²SCAN+rVV10 was off by 0.33 eV on average (98% of their mean size), and too low in each. On the same structures the error was 0.26 eV (77%) in HSE06-D3(BJ), 0.21 eV (62%) in rev-vdW-DF2, 0.19 eV (57%) in RPBE. An apparent activation energy of sticking is only a rough measure of the saddle's energy from the gas. RPBE has no dispersion term, so can put a state that dispersion binds, as it does a large adsorbed molecule, far too high. The methods' agreement is therefore also counted without it. A value “on a cluster” is a hybrid's on the slab, corrected to the named method on a cluster that is cut from it, and so isn't independent of that hybrid's."}], "members": [{"member": "B₂H₆(g) → BH₃* + BH₃(g)", "note": "Its own record lists a doubt.", "r²SCAN+rVV10": 1.36, "HSE06-D3(BJ)": 1.51, "rev-vdW-DF2": 1.3, "RPBE": 1.27}, {"member": "Ge₂H₆(g) → GeH₃* + GeH₃*", "r²SCAN+rVV10": 0.6, "HSE06-D3(BJ)": 0.7, "rev-vdW-DF2": 0.55, "RPBE": 0.87, "ωB97M-V on a cluster": 0.78}, {"member": "SiHCl₃(g) → SiHCl₂* + Cl*", "r²SCAN+rVV10": 0.94, "HSE06-D3(BJ)": 0.88, "rev-vdW-DF2": 0.87, "RPBE": 1.4, "ωB97M-V on a cluster": 1.03}, {"member": "SiH₂Cl₂(g) → SiH₂Cl* + Cl*", "note": "Its own record lists a doubt.", "r²SCAN+rVV10": 0.66, "HSE06-D3(BJ)": 0.6, "rev-vdW-DF2": 0.63, "RPBE": 1.17, "ωB97M-V on a cluster": 0.74}, {"member": "Si₂H₆(g) → SiH₃* + SiH₃*", "r²SCAN+rVV10": 0.51, "CCSD(T) on a cluster": 0.75, "HSE06-D3(BJ)": 0.6, "rev-vdW-DF2": 0.53, "RPBE": 0.79, "ωB97M-V on a cluster": 0.7}], "agreement": {"margin": 0.03, "all methods but RPBE and ωB97M-V on a cluster and CCSD(T) on a cluster": {"on_each_member's_sign": {"agree": 5, "disagree": 0}, "on_each_pair's_order": {"agree": 7, "disagree": 1, "too_close_to_tell": 2}}, "all methods": {"on_each_member's_sign": {"agree": 5, "disagree": 0}, "on_each_pair's_order": {"agree": 6, "disagree": 2, "too_close_to_tell": 2}}, "HSE06-D3(BJ) against r²SCAN+rVV10": {"on_each_member's_sign": {"agree": 5, "disagree": 0}, "on_each_pair's_order": {"agree": 8, "disagree": 1, "too_close_to_tell": 1}, "mean_difference": 0.044, "mean_absolute_difference_as_percent_of_the_mean_size": 11.3, "mean_absolute_difference_in_changes_between_members_as_percent_of_their_mean_size": 28.4}, "rev-vdW-DF2 against r²SCAN+rVV10": {"on_each_member's_sign": {"agree": 5, "disagree": 0}, "on_each_pair's_order": {"agree": 9, "disagree": 0, "too_close_to_tell": 1}, "mean_difference": -0.038, "mean_absolute_difference_as_percent_of_the_mean_size": 5.7, "mean_absolute_difference_in_changes_between_members_as_percent_of_their_mean_size": 10.3}, "RPBE against r²SCAN+rVV10": {"on_each_member's_sign": {"agree": 5, "disagree": 0}, "on_each_pair's_order": {"agree": 9, "disagree": 1}, "mean_difference": 0.286, "mean_absolute_difference_as_percent_of_the_mean_size": 39.6, "mean_absolute_difference_in_changes_between_members_as_percent_of_their_mean_size": 68.1}, "ωB97M-V on a cluster against r²SCAN+rVV10": {"on_each_member's_sign": {"agree": 4, "disagree": 0}, "on_each_pair's_order": {"agree": 5, "disagree": 1}, "mean_difference": 0.135, "mean_absolute_difference_as_percent_of_the_mean_size": 19.9, "mean_absolute_difference_in_changes_between_members_as_percent_of_their_mean_size": 31.1}}}, {"quantity": "the saddle's energy from the gas, in eV", "methods_and_checks": [{"for": ["B₂H₆(g) → BH₃* + BH₃(g)"], "about": "Plane-wave PAW DFT on slabs in the DFT code, with no zero-point terms. A learned potential proposed the structures, r²SCAN+rVV10 converged them, and any other method is a single point on those. This sort of step missed our check against measurements. Against 3 measured activation energies of hydrides' and HCl's sticking on Si(001) and Ge(001), with zero-point terms added and the lowest of our mechanisms for each, r²SCAN+rVV10 was off by 0.33 eV on average (98% of their mean size), and too low in each. On the same structures the error was 0.26 eV (77%) in HSE06-D3(BJ), 0.21 eV (62%) in rev-vdW-DF2, 0.19 eV (57%) in RPBE. An apparent activation energy of sticking is only a rough measure of the saddle's energy from the gas. RPBE has no dispersion term, so can put a state that dispersion binds, as it does a large adsorbed molecule, far too high. The methods' agreement is therefore also counted without it."}, {"for": ["Ge₂H₆(g) → GeH₃* + GeH₃*", "SiHCl₃(g) → SiHCl₂* + Cl*", "SiH₂Cl₂(g) → SiH₂Cl* + Cl*", "Si₂H₆(g) → SiH₃* + SiH₃*"], "about": "Plane-wave PAW DFT on slabs in the DFT code, with no zero-point terms. A learned potential proposed the structures, r²SCAN+rVV10 converged them, and any other method is a single point on those. This sort of step missed our check against measurements. Against 3 measured activation energies of hydrides' and HCl's sticking on Si(001) and Ge(001), with zero-point terms added and the lowest of our mechanisms for each, r²SCAN+rVV10 was off by 0.33 eV on average (98% of their mean size), and too low in each. On the same structures the error was 0.26 eV (77%) in HSE06-D3(BJ), 0.21 eV (62%) in rev-vdW-DF2, 0.19 eV (57%) in RPBE. An apparent activation energy of sticking is only a rough measure of the saddle's energy from the gas. RPBE has no dispersion term, so can put a state that dispersion binds, as it does a large adsorbed molecule, far too high. The methods' agreement is therefore also counted without it. A value “on a cluster” is a hybrid's on the slab, corrected to the named method on a cluster that is cut from it, and so isn't independent of that hybrid's."}], "members": [{"member": "B₂H₆(g) → BH₃* + BH₃(g)", "note": "Only a part of the step has a saddle."}, {"member": "Ge₂H₆(g) → GeH₃* + GeH₃*", "r²SCAN+rVV10": 0.19, "HSE06-D3(BJ)": 0.06, "rev-vdW-DF2": 0.14, "RPBE": 0.87, "ωB97M-V on a cluster": 0.21}, {"member": "SiHCl₃(g) → SiHCl₂* + Cl*", "r²SCAN+rVV10": 0.61, "HSE06-D3(BJ)": 0.37, "rev-vdW-DF2": 0.53, "RPBE": 1.4, "ωB97M-V on a cluster": 0.56}, {"member": "SiH₂Cl₂(g) → SiH₂Cl* + Cl*", "note": "Its own record lists a doubt.", "r²SCAN+rVV10": 0.35, "HSE06-D3(BJ)": 0.13, "rev-vdW-DF2": 0.32, "RPBE": 1.17, "ωB97M-V on a cluster": 0.31}, {"member": "Si₂H₆(g) → SiH₃* + SiH₃*", "r²SCAN+rVV10": 0.11, "CCSD(T) on a cluster": 0.23, "HSE06-D3(BJ)": -0.02, "rev-vdW-DF2": 0.1, "RPBE": 0.79, "ωB97M-V on a cluster": 0.14}], "agreement": {"margin": 0.03, "all methods but RPBE and ωB97M-V on a cluster and CCSD(T) on a cluster": {"on_each_member's_sign": {"agree": 3, "disagree": 0, "too_close_to_tell": 1}, "on_each_pair's_order": {"agree": 6, "disagree": 0}}, "all methods": {"on_each_member's_sign": {"agree": 3, "disagree": 0, "too_close_to_tell": 1}, "on_each_pair's_order": {"agree": 6, "disagree": 0}}, "HSE06-D3(BJ) against r²SCAN+rVV10": {"on_each_member's_sign": {"agree": 3, "disagree": 0, "too_close_to_tell": 1}, "on_each_pair's_order": {"agree": 6, "disagree": 0}, "mean_difference": -0.18, "mean_absolute_difference_as_percent_of_the_mean_size": 57.1, "mean_absolute_difference_in_changes_between_members_as_percent_of_their_mean_size": 25.3}, "rev-vdW-DF2 against r²SCAN+rVV10": {"on_each_member's_sign": {"agree": 4, "disagree": 0}, "on_each_pair's_order": {"agree": 6, "disagree": 0}, "mean_difference": -0.0425, "mean_absolute_difference_as_percent_of_the_mean_size": 13.5, "mean_absolute_difference_in_changes_between_members_as_percent_of_their_mean_size": 13.9}, "RPBE against r²SCAN+rVV10": {"on_each_member's_sign": {"agree": 4, "disagree": 0}, "on_each_pair's_order": {"agree": 6, "disagree": 0}, "mean_difference": 0.742, "mean_absolute_difference_as_percent_of_the_mean_size": 235.7, "mean_absolute_difference_in_changes_between_members_as_percent_of_their_mean_size": 31.9}, "ωB97M-V on a cluster against r²SCAN+rVV10": {"on_each_member's_sign": {"agree": 4, "disagree": 0}, "on_each_pair's_order": {"agree": 6, "disagree": 0}, "mean_difference": -0.01, "mean_absolute_difference_as_percent_of_the_mean_size": 11.1, "mean_absolute_difference_in_changes_between_members_as_percent_of_their_mean_size": 18.1}}}, {"quantity": "the adsorption energy, in eV", "methods_and_checks": [{"for": ["B₂H₆(g) → BH₃* + BH₃(g)"], "about": "Plane-wave PAW DFT on slabs in the DFT code, with no zero-point terms. A learned potential proposed the structures, r²SCAN+rVV10 converged them, and any other method is a single point on those. This sort of step missed our check against measurements. Against 3 measured activation energies of hydrides' and HCl's sticking on Si(001) and Ge(001), with zero-point terms added and the lowest of our mechanisms for each, r²SCAN+rVV10 was off by 0.33 eV on average (98% of their mean size), and too low in each. On the same structures the error was 0.26 eV (77%) in HSE06-D3(BJ), 0.21 eV (62%) in rev-vdW-DF2, 0.19 eV (57%) in RPBE. An apparent activation energy of sticking is only a rough measure of the saddle's energy from the gas. RPBE has no dispersion term, so can put a state that dispersion binds, as it does a large adsorbed molecule, far too high. The methods' agreement is therefore also counted without it."}, {"for": ["Ge₂H₆(g) → GeH₃* + GeH₃*", "SiHCl₃(g) → SiHCl₂* + Cl*", "SiH₂Cl₂(g) → SiH₂Cl* + Cl*", "Si₂H₆(g) → SiH₃* + SiH₃*"], "about": "Plane-wave PAW DFT on slabs in the DFT code, with no zero-point terms. A learned potential proposed the structures, r²SCAN+rVV10 converged them, and any other method is a single point on those. This sort of step missed our check against measurements. Against 3 measured activation energies of hydrides' and HCl's sticking on Si(001) and Ge(001), with zero-point terms added and the lowest of our mechanisms for each, r²SCAN+rVV10 was off by 0.33 eV on average (98% of their mean size), and too low in each. On the same structures the error was 0.26 eV (77%) in HSE06-D3(BJ), 0.21 eV (62%) in rev-vdW-DF2, 0.19 eV (57%) in RPBE. An apparent activation energy of sticking is only a rough measure of the saddle's energy from the gas. RPBE has no dispersion term, so can put a state that dispersion binds, as it does a large adsorbed molecule, far too high. The methods' agreement is therefore also counted without it. A value “on a cluster” is a hybrid's on the slab, corrected to the named method on a cluster that is cut from it, and so isn't independent of that hybrid's."}], "members": [{"member": "B₂H₆(g) → BH₃* + BH₃(g)", "note": "Its own record lists a doubt.", "r²SCAN+rVV10": -0.19, "HSE06-D3(BJ)": -0.27, "rev-vdW-DF2": -0.22, "RPBE": 0.11}, {"member": "Ge₂H₆(g) → GeH₃* + GeH₃*", "r²SCAN+rVV10": -0.41, "HSE06-D3(BJ)": -0.64, "rev-vdW-DF2": -0.41, "RPBE": 0.37, "ωB97M-V on a cluster": -0.57}, {"member": "SiHCl₃(g) → SiHCl₂* + Cl*", "r²SCAN+rVV10": -0.33, "HSE06-D3(BJ)": -0.5, "rev-vdW-DF2": -0.33, "RPBE": 0.23, "ωB97M-V on a cluster": -0.46}, {"member": "SiH₂Cl₂(g) → SiH₂Cl* + Cl*", "note": "Its own record lists a doubt.", "r²SCAN+rVV10": -0.31, "HSE06-D3(BJ)": -0.47, "rev-vdW-DF2": -0.3, "RPBE": 0.27, "ωB97M-V on a cluster": -0.43}, {"member": "Si₂H₆(g) → SiH₃* + SiH₃*", "r²SCAN+rVV10": -0.4, "CCSD(T) on a cluster": -0.53, "HSE06-D3(BJ)": -0.63, "rev-vdW-DF2": -0.42, "RPBE": 0.36, "ωB97M-V on a cluster": -0.56}], "agreement": {"margin": 0.03, "all methods but RPBE and ωB97M-V on a cluster and CCSD(T) on a cluster": {"on_each_member's_sign": {"agree": 5, "disagree": 0}, "on_each_pair's_order": {"agree": 8, "disagree": 0, "too_close_to_tell": 2}}, "all methods": {"on_each_member's_sign": {"agree": 0, "disagree": 5}, "on_each_pair's_order": {"agree": 0, "disagree": 8, "too_close_to_tell": 2}}, "HSE06-D3(BJ) against r²SCAN+rVV10": {"on_each_member's_sign": {"agree": 5, "disagree": 0}, "on_each_pair's_order": {"agree": 8, "disagree": 0, "too_close_to_tell": 2}, "mean_difference": -0.174, "mean_absolute_difference_as_percent_of_the_mean_size": 53.0, "mean_absolute_difference_in_changes_between_members_as_percent_of_their_mean_size": 69.8}, "rev-vdW-DF2 against r²SCAN+rVV10": {"on_each_member's_sign": {"agree": 5, "disagree": 0}, "on_each_pair's_order": {"agree": 8, "disagree": 0, "too_close_to_tell": 2}, "mean_difference": -0.008, "mean_absolute_difference_as_percent_of_the_mean_size": 3.7, "mean_absolute_difference_in_changes_between_members_as_percent_of_their_mean_size": 18.9}, "RPBE against r²SCAN+rVV10": {"on_each_member's_sign": {"agree": 0, "disagree": 5}, "on_each_pair's_order": {"agree": 0, "disagree": 8, "too_close_to_tell": 2}, "mean_difference": 0.596, "mean_absolute_difference_as_percent_of_the_mean_size": 181.7, "mean_absolute_difference_in_changes_between_members_as_percent_of_their_mean_size": 218.9}, "ωB97M-V on a cluster against r²SCAN+rVV10": {"on_each_member's_sign": {"agree": 4, "disagree": 0}, "on_each_pair's_order": {"agree": 4, "disagree": 0, "too_close_to_tell": 2}, "mean_difference": -0.143, "mean_absolute_difference_as_percent_of_the_mean_size": 39.3, "mean_absolute_difference_in_changes_between_members_as_percent_of_their_mean_size": 40.5}}}, {"quantity": "the reaction energy, in eV", "methods_and_checks": [{"for": ["B₂H₆(g) → BH₃* + BH₃(g)"], "about": "Plane-wave PAW DFT on slabs in the DFT code, with no zero-point terms. A learned potential proposed the structures, r²SCAN+rVV10 converged them, and any other method is a single point on those. This sort of step missed our check against measurements. Against 3 measured activation energies of hydrides' and HCl's sticking on Si(001) and Ge(001), with zero-point terms added and the lowest of our mechanisms for each, r²SCAN+rVV10 was off by 0.33 eV on average (98% of their mean size), and too low in each. On the same structures the error was 0.26 eV (77%) in HSE06-D3(BJ), 0.21 eV (62%) in rev-vdW-DF2, 0.19 eV (57%) in RPBE. An apparent activation energy of sticking is only a rough measure of the saddle's energy from the gas. RPBE has no dispersion term, so can put a state that dispersion binds, as it does a large adsorbed molecule, far too high. The methods' agreement is therefore also counted without it."}, {"for": ["Ge₂H₆(g) → GeH₃* + GeH₃*", "SiHCl₃(g) → SiHCl₂* + Cl*", "SiH₂Cl₂(g) → SiH₂Cl* + Cl*", "Si₂H₆(g) → SiH₃* + SiH₃*"], "about": "Plane-wave PAW DFT on slabs in the DFT code, with no zero-point terms. A learned potential proposed the structures, r²SCAN+rVV10 converged them, and any other method is a single point on those. This sort of step missed our check against measurements. Against 3 measured activation energies of hydrides' and HCl's sticking on Si(001) and Ge(001), with zero-point terms added and the lowest of our mechanisms for each, r²SCAN+rVV10 was off by 0.33 eV on average (98% of their mean size), and too low in each. On the same structures the error was 0.26 eV (77%) in HSE06-D3(BJ), 0.21 eV (62%) in rev-vdW-DF2, 0.19 eV (57%) in RPBE. An apparent activation energy of sticking is only a rough measure of the saddle's energy from the gas. RPBE has no dispersion term, so can put a state that dispersion binds, as it does a large adsorbed molecule, far too high. The methods' agreement is therefore also counted without it. A value “on a cluster” is a hybrid's on the slab, corrected to the named method on a cluster that is cut from it, and so isn't independent of that hybrid's."}], "members": [{"member": "B₂H₆(g) → BH₃* + BH₃(g)", "note": "Its own record lists a doubt.", "r²SCAN+rVV10": 1.14, "HSE06-D3(BJ)": 1.2, "rev-vdW-DF2": 1.06, "RPBE": 1.27}, {"member": "Ge₂H₆(g) → GeH₃* + GeH₃*", "note": "The program warned of one of its states in HSE06-D3(BJ).", "r²SCAN+rVV10": -0.53, "HSE06-D3(BJ)": -0.78, "rev-vdW-DF2": -0.54, "RPBE": 0.21}, {"member": "SiHCl₃(g) → SiHCl₂* + Cl*", "note": "The program warned of one of its states in HSE06-D3(BJ).", "r²SCAN+rVV10": -0.37, "HSE06-D3(BJ)": -0.63, "rev-vdW-DF2": -0.39, "RPBE": 0.49}, {"member": "SiH₂Cl₂(g) → SiH₂Cl* + Cl*", "note": "Its own record lists a doubt. The program warned of one of its states in HSE06-D3(BJ).", "r²SCAN+rVV10": -0.36, "HSE06-D3(BJ)": -0.59, "rev-vdW-DF2": -0.37, "RPBE": 0.43}, {"member": "Si₂H₆(g) → SiH₃* + SiH₃*", "note": "The program warned of one of its states in HSE06-D3(BJ).", "r²SCAN+rVV10": -0.58, "HSE06-D3(BJ)": -0.82, "rev-vdW-DF2": -0.59, "RPBE": 0.17}], "agreement": {"margin": 0.03, "all methods but RPBE": {"on_each_member's_sign": {"agree": 5, "disagree": 0}, "on_each_pair's_order": {"agree": 9, "disagree": 0, "too_close_to_tell": 1}}, "all methods": {"on_each_member's_sign": {"agree": 1, "disagree": 4}, "on_each_pair's_order": {"agree": 9, "disagree": 1}}, "HSE06-D3(BJ) against r²SCAN+rVV10": {"on_each_member's_sign": {"agree": 5, "disagree": 0}, "on_each_pair's_order": {"agree": 9, "disagree": 0, "too_close_to_tell": 1}, "mean_difference": -0.184, "mean_absolute_difference_as_percent_of_the_mean_size": 34.9, "mean_absolute_difference_in_changes_between_members_as_percent_of_their_mean_size": 18.3}, "rev-vdW-DF2 against r²SCAN+rVV10": {"on_each_member's_sign": {"agree": 5, "disagree": 0}, "on_each_pair's_order": {"agree": 9, "disagree": 0, "too_close_to_tell": 1}, "mean_difference": -0.026, "mean_absolute_difference_as_percent_of_the_mean_size": 4.4, "mean_absolute_difference_in_changes_between_members_as_percent_of_their_mean_size": 4.2}, "RPBE against r²SCAN+rVV10": {"on_each_member's_sign": {"agree": 1, "disagree": 4}, "on_each_pair's_order": {"agree": 9, "disagree": 0, "too_close_to_tell": 1}, "mean_difference": 0.654, "mean_absolute_difference_as_percent_of_the_mean_size": 109.7, "mean_absolute_difference_in_changes_between_members_as_percent_of_their_mean_size": 41.8}}}]}